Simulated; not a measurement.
{"formula": "PdCu4Au5", "space_group": "P4/mmm", "property": "Bader charges", "method": {"name": "r²SCAN, with Bader's analysis of the density", "program": "our DFT code", "known_error": "In our tests on over 100 crystals, our DFT code's and VASP's mean charges of an element differed by 0.01 e in the median, and by about 0.3 e at most, in perchlorates, where our DFT code's match a calculation with all the electrons."}, "notes": ["Sites are numbered by element in the order of the structure's list, and are given only where an element's atoms differ by 0.05 e or more.", "A Bader charge is not an oxidation state: in a salt it's usually smaller, and in an alloy it also counts how the atoms share the space.", "Our own script averages the atoms' charges, and gives any maximum of the density on a bond between two like atoms of a non-metal or metalloid to those atoms.", "Electrons between the atoms, as in an electride, count as an atom's unless the density has a maximum there.", "The values leave out spin–orbit coupling."], "values": {"mean_charges_e": {"Pd": 0.05, "Cu": 0.38, "Au": -0.31}, "charges_of_unlike_sites_e": {"Au1": -0.37, "Au2": -0.23, "Au3": -0.36}, "mean_basin_volumes_Å3": {"Pd": 15.2, "Cu": 10.9, "Au": 18.0}}, "structure": {"cell": {"a": 2.912, "c": 17.506}, "sites": [["Pd", "1a", 0, 0, 0], ["Cu", "2g", 0, 0, 0.206], ["Cu", "2g", 0, 0, 0.402], ["Au", "1d", 0.5, 0.5, 0.5], ["Au", "2h", 0.5, 0.5, 0.1099], ["Au", "2h", 0.5, 0.5, 0.3041]], "relaxed_in": "r²SCAN", "starting_structure": "a calculated one from the Alexandria database"}, "ground_state": {"method": "r²SCAN", "program": "our DFT code", "energy_above_hull_meV_per_atom": 9, "magnetic_order": "none"}, "run_times": {"this_property": ["Our DFT code, r²SCAN single point with Bader charges (10 atoms, 576 k-points): 32 s on 4 vCPUs (AMD EPYC)."]}}